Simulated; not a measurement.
{"formula": "Mg2ZnGa", "space_group": "P4/mmm", "property": "Bader charges", "method": {"name": "r²SCAN, with Bader's analysis of the density", "program": "our DFT code", "known_error": "In our tests on over 100 crystals, our DFT code's and VASP's mean charges of an element differed by 0.01 e in the median, and by about 0.3 e at most, in perchlorates, where our DFT code's match a calculation with all the electrons."}, "notes": ["A Bader charge is not an oxidation state: in a salt it's usually smaller, and in an alloy it also counts how the atoms share the space.", "Our own script averages the atoms' charges, and gives any maximum of the density on a bond between two like atoms of a non-metal or metalloid to those atoms.", "Electrons between the atoms, as in an electride, count as an atom's unless the density has a maximum there."], "values": {"mean_charges_e": {"Mg": 1.52, "Zn": -1.35, "Ga": -1.68}, "mean_basin_volumes_Å3": {"Mg": 6.6, "Zn": 27.4, "Ga": 30.9}}, "structure": {"cell": {"a": 4.246, "c": 3.971}, "sites": [["Mg", "2e", 0, 0.5, 0.5], ["Zn", "1a", 0, 0, 0], ["Ga", "1c", 0.5, 0.5, 0]], "relaxed_in": "r²SCAN", "starting_structure": "a calculated one from the Alexandria database"}, "ground_state": {"method": "r²SCAN", "program": "our DFT code", "energy_above_hull_meV_per_atom": 73, "magnetic_order": "none"}, "notes_on_the_results": {"notes": ["The remaining notes are on the crystal's structure and ground state.", "Another structure of this formula, one from Alexandria in space group P2_1/m, lies 43 meV per atom below the crystal."]}, "run_times": {"this_property": ["Our DFT code, r²SCAN single point with Bader charges (4 atoms, 2,816 k-points): 21 s on 4 vCPUs (Intel Xeon)."]}}